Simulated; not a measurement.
{"formula": "Co2TiSn", "space_group": "Fm-3m", "property": "relaxed structure and ground state", "method": {"name": "AM05", "program": "VASP 6.6.1", "in_general": "The crystal is relaxed with density functional theory in VASP, a plane-wave PAW code, using AM05, a GGA functional, with spin. DFT starts from a learned potential's guess (PET-MAD or PET-OMat) where that lies near the starting structure, and from the starting structure too where the guess goes far. A few collinear magnetic orders are tried wherever a moment survives, and the relaxation keeps the starting symmetry unless such an order lowers it. All this is at 0 K, for perfectly ordered crystals, without zero-point energy, spin–orbit coupling, a Hubbard U or long-range dispersion forces. VASP gives the energies, forces and stresses, and our own optimiser moves the atoms and the cell, with the stress corrected for the finite cutoff."}, "structure": {"cell": {"a": 5.997}, "sites": [["Co", "8c", 0.25, 0.25, 0.25], ["Ti", "4a", 0, 0, 0], ["Sn", "4b", 0.5, 0.5, 0.5]], "relaxed_in": "AM05", "starting_structure": "a measured one from the Crystallography Open Database", "before_relaxation": {"space_group": "Fm-3m", "cell": {"a": 6.076}, "sites": [["Co", "8c", 0.25, 0.25, 0.25], ["Ti", "4a", 0, 0, 0], ["Sn", "4b", 0.5, 0.5, 0.5]]}}, "values": {"volume_Å3_per_atom": 13.48, "density_g_per_cm3": 8.76, "formation_energy_eV_per_atom": -0.411, "band_gap_eV": 0.0, "magnetic_order": "ferromagnetic", "net_spin_moment_μB_per_formula_unit": 1.95, "largest_atomic_spin_moment_μB": 1.0}, "measured": ["Measured at an unlisted temperature: a = 6.076 Å (Journal of Magnetism and Magnetic Materials 30, 374, 1983; COD 1525529). The relaxed volume is 3.9% smaller."], "notes_on_the_results": {"notes": ["Relaxed Co₂TiSn: space group Fm-3m, 4 atoms in the primitive cell, 13.48 Å³ per atom, 8.76 g/cm³", "Neighbours: Co has 4 Sn at 2.60 Å, 4 Ti at 2.60 Å and 6 Co at 3.00 Å. Ti has 8 Co at 2.60 Å and 6 Sn at 3.00 Å. Sn has 8 Co at 2.60 Å and 6 Ti at 3.00 Å.", "Formation energy: −0.411 eV per atom, from ferromagnetic hcp Co (space group P6_3/mmc), ω-Ti (space group P6/mmm; AM05 puts this form 16 meV per atom lower than hcp Ti) and grey Sn (space group Fd-3m).", "Magnetism: ferromagnetic, with a net moment of 1.95 μB per formula unit (μ₀M = 0.421 T). The moments within atomic spheres, whose radii are about 0.4 of each atom's shortest bond and so grow with it, are Co 1.00 μB.", "This is the lowest state found from seven collinear starts. On the structure relaxed from parallel spins, rougher runs with fewer k-points give the states these energies in meV per Co, by the share of Co–Co pairs that are opposed: parallel, −50; half at 2.99 Å (0.6 μB on Co), −18.0; 1/3 at 2.99 Å (0.6 μB on Co), −5.2; half at 2.99 Å (0.4 μB on Co), −5.0; no moments, 0. With each relaxed and with the full k-points, the best other state lies 32 meV per Co higher. The list leaves out further states, from −0.1 up.", "Band gap (AM05): none, so it is a metal. The density of states at the Fermi level, averaged over about 0.1 eV, is 0.44 per eV per atom. Its spin polarisation is 33%, in favour of the majority spin. It is on the verge of being a half-metal, and isn't counted as one: the minority spin has a gap of 0.25 eV, with the Fermi level within 0.05 eV of its upper edge."]}, "run_times": {"this_calculation": ["VASP, AM05 single point, 19 runs: from 17 s (4 atoms, 432 k-points, light settings) to 3.4 min (8 atoms, 500 k-points, spin-polarised) on 16 vCPUs, summing to 19 min.", "VASP, AM05 single point, 2 runs (16 atoms, spin-polarised): 3.9 min (128 k-points, light settings) and 13 min (864 k-points) on 32 vCPUs (AMD EPYC).", "The learned potential PET-OMat, finite-difference Hessian to precondition DFT's relaxation, 17 runs: from 8 s (8 atoms) to 14 s (4 atoms) on 4 vCPUs (AMD EPYC), summing to 3.0 min.", "VASP, AM05 relaxation, 14 runs: from 84 s (4 atoms, 7×7×7 k-mesh, spin-polarised, 3 steps) to 17 min (8 atoms, 245 k-points, spin-polarised, 9 steps) on 16 vCPUs, summing to 81 min.", "VASP, AM05 relaxation (16 atoms, 100 k-points, spin-polarised, 5 steps): 17 min on 32 vCPUs (AMD EPYC).", "VASP, AM05 relaxation, unconverged, 3 runs (4 atoms, spin-polarised, 26 steps): from 7.4 min (2,000 k-points) to 18 min (3,456 k-points) on 16 vCPUs, summing to 43 min.", "VASP, AM05 single point with band energies (4 atoms, 2,000 k-points, bands at 91 k-points, spin-polarised): 62 s on 16 vCPUs (Intel Xeon).", "Together these used 57 vCPU-hours."]}}